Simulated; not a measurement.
{"series": "added HCl (1/8 for each (1×1) cell), on H-ended (100) faces of the class: group IV", "what_changes": "the material, and with it the slab's cell and thickness", "about": "These values are gathered from the members' own records, and the series may have further members that aren't given here. A pair of members is compared in the methods that have both. The methods disagree on it if two put it in opposite orders, each by more than any stated margin, and it's otherwise too close to tell if one is within that margin. Signs are counted likewise. A percentage is null where the mean size is within the margin. Agreement between methods doesn't show that they're right.", "quantities": [{"quantity": "the mean energy of HCl(g) → HCl(surface, split or whole), in eV", "methods_and_checks": ["r²SCAN+rVV10, on the lowest structures that a search on learned potentials and DFT's relaxations found. A mean or a change counts from the starting surface. RPBE, rev-vdW-DF2 and HSE06 are single points on the r²SCAN+rVV10 structures and lattice, and of those only rev-vdW-DF2 has dispersion. The cell keeps the untreated lattice, so a modified layer can be strained. Energies have no zero-point, thermal or spin–orbit terms, and none is a barrier. Against measurements, r²SCAN+rVV10 overbound atoms on metals by a mean 12% of their bonds (28% for halogens), where RPBE erred by 5%, and its shifts of levels were off by 38%. Both missed our marks. No binding energy was checked on a semiconductor."], "members": [{"member": "Ge(100)-(2×1), with one H on each dimer atom, at 0.8 per nm²", "note": "Back bonds broken in the cell: 1. Added atoms that lie beneath a neighbour: 0. Still whole: 0 of the 1 HCl.", "r²SCAN+rVV10": -0.69, "RPBE": -0.22, "rev-vdW-DF2": -0.6, "HSE06": -0.42}, {"member": "Si(100)-(2×1), with one H on each dimer atom, at 0.8 per nm²", "note": "Back bonds broken in the cell: 1. Added atoms that lie beneath a neighbour: 0. Still whole: 0 of the 1 HCl.", "r²SCAN+rVV10": -1.05, "RPBE": -0.56, "rev-vdW-DF2": -1.02, "HSE06": -0.77}, {"member": "Si₀.₅Ge₀.₅(100)-(2×1), with one H on each dimer atom, at 0.8 per nm²", "note": "Back bonds broken in the cell: 1. Added atoms that lie beneath a neighbour: 0. Still whole: 0 of the 1 HCl.", "r²SCAN+rVV10": -0.99, "RPBE": -0.49, "rev-vdW-DF2": -0.92, "HSE06": -0.7}, {"member": "diamond(100)-(2×1), with one H on each dimer atom, at 2.0 per nm²", "note": "Back bonds broken in the cell: 1. Added atoms that lie beneath a neighbour, other than H on N, O or a halogen: 0. Still whole: 1 of the 2 HCl. A whole HCl that only dispersion holds didn't count, and would probably be lower.", "r²SCAN+rVV10": 0.31, "RPBE": 0.88, "rev-vdW-DF2": 0.38, "HSE06": 0.59}], "agreement": {"margin": 0.03, "all methods": {"on_each_member's_sign": {"agree": 4, "disagree": 0}, "on_each_pair's_order": {"agree": 6, "disagree": 0}}, "RPBE against r²SCAN+rVV10": {"on_each_member's_sign": {"agree": 4, "disagree": 0}, "on_each_pair's_order": {"agree": 6, "disagree": 0}, "mean_difference": 0.508, "mean_absolute_difference_as_percent_of_the_mean_size": 66.8, "mean_absolute_difference_in_changes_between_members_as_percent_of_their_mean_size": 7.1}, "rev-vdW-DF2 against r²SCAN+rVV10": {"on_each_member's_sign": {"agree": 4, "disagree": 0}, "on_each_pair's_order": {"agree": 6, "disagree": 0}, "mean_difference": 0.065, "mean_absolute_difference_as_percent_of_the_mean_size": 8.6, "mean_absolute_difference_in_changes_between_members_as_percent_of_their_mean_size": 4.1}, "HSE06 against r²SCAN+rVV10": {"on_each_member's_sign": {"agree": 4, "disagree": 0}, "on_each_pair's_order": {"agree": 6, "disagree": 0}, "mean_difference": 0.28, "mean_absolute_difference_as_percent_of_the_mean_size": 36.8, "mean_absolute_difference_in_changes_between_members_as_percent_of_their_mean_size": 1.4}}}, {"quantity": "the rise of the vacuum level over the slab's inside, in eV", "methods_and_checks": ["r²SCAN+rVV10, on the lowest structures that a search on learned potentials and DFT's relaxations found. A mean or a change counts from the starting surface. RPBE, rev-vdW-DF2 and HSE06 are single points on the r²SCAN+rVV10 structures and lattice, and of those only rev-vdW-DF2 has dispersion. The cell keeps the untreated lattice, so a modified layer can be strained. Energies have no zero-point, thermal or spin–orbit terms, and none is a barrier. Against measurements, r²SCAN+rVV10 overbound atoms on metals by a mean 12% of their bonds (28% for halogens), where RPBE erred by 5%, and its shifts of levels were off by 38%. Both missed our marks. No binding energy was checked on a semiconductor. A rebuilt layer's shift of levels depends on the structure that its search ended in, which all the methods share. In 76 such layers a second search moved it by a mean 22% (0.24 eV) in r²SCAN+rVV10, and by up to 2 eV, with a change of sign. It moved 78 plain overlayers' shifts by a mean 4%, and seven of those by 0.05 to 0.5 eV."], "members": [{"member": "Ge(100)-(2×1), with one H on each dimer atom, at 0.8 per nm²", "r²SCAN+rVV10": 0.3, "RPBE": 0.29, "rev-vdW-DF2": 0.29, "HSE06": 0.32}, {"member": "Si(100)-(2×1), with one H on each dimer atom, at 0.8 per nm²", "r²SCAN+rVV10": 0.21, "RPBE": 0.2, "rev-vdW-DF2": 0.2, "HSE06": 0.22}, {"member": "Si₀.₅Ge₀.₅(100)-(2×1), with one H on each dimer atom, at 0.8 per nm²", "r²SCAN+rVV10": 0.19, "RPBE": 0.18, "rev-vdW-DF2": 0.18, "HSE06": 0.2}, {"member": "diamond(100)-(2×1), with one H on each dimer atom, at 2.0 per nm²", "RPBE": 0.7, "rev-vdW-DF2": 0.67, "HSE06": 0.72}]}]}